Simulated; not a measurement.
{"formula": "Y2Ge2O7", "space_group": "Fd-3m", "property": "point defect", "of": {"defect": "Mg on Y's site"}, "method": {"name": "HSE06 supercell at one k-point, with the atoms held where r²SCAN left them after a search in PBEsol, and corrected for its size", "program": "VASP 6.6.1, with our DFT code for the band gap and the permittivities, and pydefect 0.10.1 for the correction", "known_error": "Only two deep acceptors' levels were checked, which were 0.06 and 0.13 eV deeper than measured; it binds localised holes less deeply than our study in r²SCAN, by up to 2 eV in the widest gaps."}, "notes": ["Charges from +1 to −1 were calculated, in a supercell of 88 atoms whose images lie 9.9 Å apart. There, at one mean-value k-point, away from Γ, VASP relaxed eleven defect structures with PBEsol, and then, with r²SCAN, the best at each charge that the defect held. A relaxation stops, often at its first step in the second functional, once it is predicted to gain under 4 meV more in the first or 8 meV in the second, and that gain is counted. One that runs out of steps may have up to 50 meV left. The size correction (after Kumagai and Oba) uses a static permittivity of 16.7.", "This Mg has no valence electron left to give once the defect's charge is −1, so at +1 the further holes are on the host's atoms. Only the nearest neighbours are listed, so longer bonds may be left out.", "The remaining notes are on the crystal's structure and ground state.", "The gap in r²SCAN is typically 20 to 30% too narrow, by our tests."], "caution": "Some of these results are doubtful; see the notes after them.", "structure": {"origin_choice": 2, "cell": {"a": 9.915}, "sites": [["Y", "16c", 0, 0, 0], ["Ge", "16d", 0.5, 0.5, 0.5], ["O", "8a", 0.125, 0.125, 0.125], ["O", "48f", 0.4236, 0.125, 0.125]], "relaxed_in": "r²SCAN", "starting_structure": "a calculated one from the Materials Project"}, "values": {"host_band_gap_eV": 5.19, "stable_charges": [1, 0, -1], "further_charges_may_be_stable": true, "transition_levels": [{"charges": "+1/0", "above_valence_band_eV": 0.15, "below_conduction_band_eV": 5.04}, {"charges": "0/-1", "above_valence_band_eV": 0.77, "below_conduction_band_eV": 4.41}]}, "ground_state": {"method": "r²SCAN", "program": "our DFT code", "energy_above_hull_meV_per_atom": 0, "magnetic_order": "none"}, "notes_on_the_results": {"notes": ["VASP then ran HSE06 on four of the defect's structures and on the perfect cell, with the atoms held. Those are the states that were stable in r²SCAN or might become so, and the hybrid hasn't tested any other charge. The valence-band top is the perfect cell's highest level, moved by r²SCAN's step from its k-point to the true top, and the gap of 5.2 eV is HSE06's by our DFT code.", "As the Fermi level rises through the gap, the defect's charge goes from +1 to 0, then −1. (+1/0) lies 0.15 eV above the valence-band top and 5.04 eV below the conduction-band bottom. (0/−1) lies 0.77 eV above the valence-band top and 4.41 eV below the conduction-band bottom.", "Counting from the valence-band top, the study from r²SCAN's energies, in the same gap, has (0/−1) at 1.19 eV. That study's energy at a charge of 0 isn't plain r²SCAN's, whose self-interaction tends to spread a carrier. The trapped hole's energy is taken from its orbital, as calculated in the same structure without that carrier.", "At a charge of −1, it has 5 O at 1.97 to 2.36 Å, where Y had 8 O at 2.15 to 2.46 Å (of which 3 O are now 2.67 to 2.91 Å away), and lies 0.4 Å off the site. At a charge of 0, with one unpaired electron and 71% of the atoms' spin on one O, it has 5 O at 1.98 to 2.30 Å, where Y had 8 O at 2.15 to 2.46 Å (of which 3 O are now 2.70 to 3.11 Å away), and lies 0.4 Å off the site. At a charge of +1, it has 6 O at 1.94 to 2.23 Å, where Y had 8 O at 2.15 to 2.46 Å (of which 2 O are now 2.95 Å away), and lies 0.5 Å off the site, and one O atom has moved 1.4 Å towards the defect's site, and two O have formed a bond of 1.51 Å.", "At a charge of +1, HSE06 leaves a force of 1.2 eV/Å, net of any in the perfect cell, on an atom, so that state might gain up to some tenths of an eV by relaxing. With self-interaction taken out, the study in r²SCAN traps a hole 1.19 eV from the valence-band top, at a charge of 0. Methods can differ by half an eV or more on such a carrier, even on one structure.", "No starting structure put a second hole into the first one's distortion, so a state with two may lie lower than any here, which would deepen its level or add one.", "In the study in r²SCAN, the last hole at a charge of +1 is bound hardly more deeply, if at all, than one that traps itself in the perfect crystal, which gains 0.53 eV with its self-interaction avoided. So it may belong or pass to the host, and that charge may not be stable. HSE06 often makes so wide a gap too narrow, by a few tenths of an eV or, in the widest, by over 2 eV, so levels may lie further from one edge or both than is given, and one just inside the true gap may be missed."]}, "run_times": {"this_property": ["Our DFT code, r²SCAN single point (22 atoms, 4×4×4 k-mesh): 6 s on 4 vCPUs (Intel Xeon 6975P-C).", "Our DFT code, HSE06 single point with band energies, 2 runs (22 atoms, 3×3×3 k-mesh, bands at 1 k-point): 18 to 24 s each on 16 vCPUs (AMD EPYC).", "Our DFT code, r²SCAN single point with band energies (22 atoms, 4×4×4 k-mesh, bands at 4 k-points): 7 s on 4 vCPUs (Intel Xeon 6975P-C).", "Our DFT code, r²SCAN DFPT Γ-point phonons, permittivity and Born charges with their ground state (22 atoms, 4×4×4 k-mesh, further k-points of its own for the field's response): 7.3 min on 4 vCPUs (AMD EPYC 7R43).", "pydefect, finite-size charge corrections, 18 runs: 2 to 3 s each on 4 vCPUs, summing to 42 s.", "Its runs, timed or not, include those on the perfect crystal, and the semilocal search for the defect's structures."]}}